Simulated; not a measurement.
{"formula": "Gd6IrCl11", "space_group": "C2/m", "property": "Mössbauer parameters", "of": {"nucleus": "193Ir"}, "method": {"name": "r²SCAN+rVV10", "program": "dft", "known_error": "These runs use the DFT code's usual PAW data, as the ground state did."}, "notes": ["The hyperfine field rests on the calculated magnetic order, leaves out its orbital and dipolar parts, which can be as large, and isn't given as a value. It has hardly been tested at this nucleus, and may be several times off.", "Spin–orbit coupling is left out, which can move the gradients at and beside Gd and Ir. In our tests it moved some heavy elements' by next to nothing, and Bi's in Bi₂Se₃ by over half.", "The gradients are those of the magnetic state, whose order, uneven filling of the orbitals or slight distortion can give a site a gradient or an asymmetry that the structure's symmetry forbids.", "The remaining notes are on the crystal's structure and ground state.", "With spin–orbit coupling a gap in r²SCAN+rVV10 is usually too narrow, so it needn't be nearer the real one than the gap without.", "r²SCAN+rVV10 can choose the wrong magnetic order, or give one to a crystal that really has none."], "caution": "The crystal's structure or ground state is in some doubt; see the notes after the results.", "structure": {"cell": {"a": 10.156, "b": 12.358, "c": 7.11, "beta": 95.04}, "sites": [["Gd", "4i", 0.1935, 0, 0.2427], ["Gd", "8j", 0.1392, 0.1544, 0.7725], ["Ir", "2a", 0, 0, 0], ["Cl", "2c", 0, 0, 0.5], ["Cl", "4i", 0.3111, 0, 0.6315], ["Cl", "8j", 0.1218, 0.2201, 0.3636], ["Cl", "8j", 0.1505, 0.3576, 0.9365]], "relaxed_in": "r²SCAN+rVV10", "starting_structure": "a guess, made by putting other elements into another crystal's structure, and relaxing or resizing it with learned potentials"}, "values": {"sites": {"Ir": {"isomer_shift_mm_per_s": 3.31, "quadrupole_splitting_mm_per_s": 16.53, "Vzz_1e21_V_per_m2": 107, "asymmetry": 0.07, "Vzz_axis": "towards a neighbouring Gd", "contact_hyperfine_field_T": null}}}, "ground_state": {"method": "r²SCAN+rVV10", "program": "dft", "energy_above_hull_meV_per_atom": 5, "magnetic_order": "antiferromagnetic"}, "notes_on_the_results": {"notes": ["The parameters are for atoms at rest. Velocities are for the γ ray of 73 keV. The splitting has the sign of eQVzz, for the ground level's tabulated quadrupole moment Q of +751 mb (Stone, IAEA, INDC(NDS)-0833, 2021).", "At Ir the calculation gives a contact hyperfine field of zero.", "By Löwdin's projections in the DFT code, Ir's d orbitals hold 7.96 electrons, and dxy + dx²−y² − (dxz + dyz)/2 − dz² is +0.07, with z along the axis of Vzz. These counts move charge from anions to cations, so they compare only between sites with like neighbours, and to about 0.03 electron. A positive imbalance makes Vzz more positive, but uneven p orbitals, which aren't counted, often outweigh it.", "The isomer shift is against Ir metal, from the density at the nucleus by a straight line that is fitted to the measured shifts of 7 sites. So few sites make the known error itself unsure, and five of them are complex ions, which we calculated in salts of our own choice.", "The remaining notes are on the crystal's structure and ground state.", "At its size, the gap in r²SCAN+rVV10 is typically 20 to 40% too narrow, by our tests, and can be under half the real one."]}, "run_times": {"this_property": ["r²SCAN+rVV10 single point with electric field gradients (18 atoms, 96 k-points, spin-polarised): 96 s on 16 vCPUs (Intel Xeon).", "r²SCAN+rVV10 single point (18 atoms, 96 k-points, spin-polarised): 6.8 min on 16 vCPUs (Intel Xeon).", "Together these used 2.2 vCPU-hours."]}}